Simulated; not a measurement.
{"formula": "V4ZnAlN2", "space_group": "P-6m2", "property": "plasma frequency and Fermi velocity", "method": {"name": "r²SCAN", "program": "The DFT code and BoltzTraP2 26.3.1", "known_error": "In our tests on 28 metals, its plasma frequencies missed the measured ones by 13% in the median and were mostly too high, most of all in the magnets Fe and FeSn, at 1.7 and 2.6 times the measured."}, "notes": ["BoltzTraP2 interpolated the bands from 627 irreducible k-points. The sums over the Fermi surface are at 300 K, without spin–orbit coupling, averaged over magnetic domains. The plasma frequency is Drude's, unscreened. All electrons are taken to have one mean free path λ, which isn't calculated. Correlations that make electrons heavier are left out.", "These are the figures of the magnetic order that is given, and can change much with that order.", "The remaining notes are on the crystal's structure and ground state.", "r²SCAN can give a metal moments that are too large, or that the real one lacks, and can choose the wrong order."], "values": {"plasma_frequency_eV": 2.31, "rms_fermi_velocity_1e5_m_per_s": 2.5, "resistivity_times_mean_free_path_1e-16_ohm_m2": 25.4, "lowest_plasma_frequency_eV": 0.78, "highest_plasma_frequency_eV": 2.77, "resistivity_times_mean_free_path_along_best_axis_1e-16_ohm_m2": 17.8, "resistivity_times_mean_free_path_along_worst_axis_1e-16_ohm_m2": 175}, "structure": {"cell": {"a": 2.859, "c": 13.157}, "sites": [["V", "2g", 0, 0, 0.335], ["V", "2h", "1/3", "2/3", 0.164], ["Zn", "1a", 0, 0, 0], ["Al", "1d", "1/3", "2/3", 0.5], ["N", "2i", "2/3", "1/3", 0.2486]], "relaxed_in": "r²SCAN", "starting_structure": "a calculated one from the Open Quantum Materials Database"}, "ground_state": {"method": "r²SCAN", "program": "dft", "energy_above_hull_meV_per_atom": 71, "magnetic_order": "antiferromagnetic"}, "notes_on_the_results": {"notes": ["The plasma frequency is 2.77 eV in the ab plane and 0.78 along c, with a root mean square of 2.31. On their own k-mesh, these sums have 0.38 states per eV and atom at the Fermi level.", "The resistivity times λ is 17.8 × 10⁻¹⁶ Ω m² in the ab plane and 175 along c, with a harmonic mean of 25.4."]}, "run_times": {"this_property": ["r²SCAN single point with band energies, 5 runs (16 atoms, 648 k-points, spin-polarised): from 43 s (bands at 98 k-points) to 1.7 min (bands at 627 k-points) on 16 vCPUs (AMD EPYC), summing to 5.9 min.", "BoltzTraP2, band interpolation and Boltzmann transport, 3 runs (16 atoms, 18 bands): from 7 s (98 irreducible k-points) to 10 s (627 irreducible k-points) on 4 vCPUs (AMD EPYC), summing to 24 s.", "Together these used 96 vCPU-minutes."]}}